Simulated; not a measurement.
{"fragment": "HN(CH3)2", "formula": "C2H7N", "face": "CoAl(110)", "about": "Part of a network of reactions for the thermal atomic layer deposition of CoAl on itself. The slab was cut from the crystal at rev-vdW-DF2's lattice (a = 2.839 Å), and is 6.2 Å thick, with its lowest 50% of atoms held and Al and Co outermost. It's the face that NiAl and RhAl have lowest in rev-vdW-DF2, and its surface energy is 5% above that of CoAl's own lowest, (210), at the middle of the film's range of chemical potentials. In rev-vdW-DF2's tests of this slab with Cl, CO and an adatom, a finer k-mesh than the energies' moved an energy of adsorption by up to 0.02 eV (0.8%), a wider cell (where the site was the same) by 0.006 eV (0.3%), and more held layers by 0.04 eV (1.9%), where the percentages are of those energies' mean size. The clean slab has no moment in rev-vdW-DF2, but r²SCAN+rVV10 has a magnetic state that is 41 meV an atom lower, which isn't used.", "method": "Plane-wave PAW DFT. rev-vdW-DF2 made the structures and vibrations, from starts that learned potentials proposed, and r²SCAN+rVV10, optB88-vdW and RPBE are single points on those structures. optB88-vdW is close kin to rev-vdW-DF2, so their agreement shows little, and RPBE has no dispersion, so it binds large fragments too weakly. A star marks what is adsorbed. Each fragment is alone in its cell on a clean face, where a film that grows is crowded and rough. Energies are electronic, with no zero-point energy unless they say so. The slab is Al32Co32, with its lowest 32 atoms held, in a cell of 0.91 nm² by 22.5 Å, with a dipole correction. Its k-mesh is 2×2 shifted for structures and 3×3 shifted for energies, which are extrapolated from a Gaussian smearing of 0.2 eV. Each energy had a search for lower electronic states. rev-vdW-DF2's also tested for a magnet, and the other methods have spin only where it found one. Free molecules and solids were relaxed in rev-vdW-DF2 too, in cells and meshes of their own, and each method has one cutoff for them and the slab. Atoms count as bonded within 1.22 times the sum of their covalent radii plus 0.1 Å, and hollows of different stacking aren't told apart. Wavenumbers are with the slab held still, so by the reduced mass the stretch of a bond to one of its atoms is too low, by up to about half where that atom is much the lighter.", "search": "The learned potential PET-MAD relaxed 112 starts, which were made by docking it at random sites. It then tried 64 changes to the lowest. Another learned potential relaxed 144 more starts. DFT relaxed 4 of the proposed structures.", "known_errors": ["Against 9 binding energies of H, O and small molecules on Ru, Rh and Ir, derived from measurements, the mean absolute error was 0.33 eV (29% of the mean size) in rev-vdW-DF2, 0.49 (43%) in r²SCAN+rVV10, 0.33 (29%) in optB88-vdW and 0.29 (25%) in RPBE. In rev-vdW-DF2, all of them were too strong. RPBE's error is mostly that of NH₃ and two alkanes, which it binds too weakly or not at all. In rev-vdW-DF2, 7 differences between them of over 0.2 eV (0.61 on average) were 25% off, and 100% had the right sign. So rev-vdW-DF2 missed our pass mark (0.2 eV and 25%, with differences under 50% off and 85% right in sign). Trends between faces are barely tested. No measured case had a halogen, a precursor or a large ligand, or was on Mo or a compound.", "A random 75 early fragments were searched again, about three times as hard and from another seed. In rev-vdW-DF2 that found a state over 0.1 eV lower (3% of a mean formation energy) in 6 of them, by at most 0.8 eV. The larger ones among them had had about 50 to 65 starts on PET-MAD, where later ones have 112."], "adsorption_energy_eV": {"reaction": "HN(CH3)2(g) → HN(CH3)2*", "rev-vdW-DF2": -1.09, "r²SCAN+rVV10": -1.29, "optB88-vdW": -1.1, "RPBE": -0.27, "range": "1.02 eV, 109% of their mean size (0.20 eV without RPBE)", "signs": "agree"}, "formation_energy_eV": {"reaction": "2 CH4(g) + NH3(g) → HN(CH3)2* + 2 H2(g)", "rev-vdW-DF2": 0.8, "r²SCAN+rVV10": 0.83, "optB88-vdW": 0.78, "RPBE": 1.92, "range": "1.14 eV, 105% of their mean size (0.05 eV without RPBE)", "signs": "agree"}, "desorption": {"about": "Whole, by detailed balance with an ideal gas, assuming that every collision sticks with no barrier, on 15 sites a nm². It may react sooner. The adsorbate's atoms vibrate harmonically on a rigid slab, with imaginary modes and those under 50 cm⁻¹ raised to that, which understates the entropy of what is loosely bound.", "°C": [200, 300, 400], "rev-vdW-DF2_zero_point_change_on_adsorbing_eV": 0.07, "free_energy_of_adsorption_at_10_Pa_eV": {"rev-vdW-DF2": [0.24, 0.5, 0.76], "r²SCAN+rVV10": [0.04, 0.31, 0.56], "optB88-vdW": [0.23, 0.49, 0.75]}, "log10_rate_constant_per_s": {"rev-vdW-DF2": [6.6, 8.4, 9.7], "r²SCAN+rVV10": [4.6, 6.7, 8.2], "optB88-vdW": [6.6, 8.4, 9.6], "range": [2.0, 1.7, 1.5]}, "unbound_at_this_structure_or_too_weakly_bound_for_a_rate_in": ["RPBE"]}, "in_rev-vdW-DF2": {"bonded": "N to 1 Co", "bonds_to_the_slab_Å": {"N5–Co(s)": [2.11]}, "own_bonds_Å": {"C1–N5": 1.48, "N5–C7": 1.48}, "bader_charge_e": 0.05, "bader_charges_e": {"C1": 0.29, "N5": -0.95, "C7": 0.29}, "work_function_eV": {"clean": 5.0, "with_it": 3.93}, "d_band_centre_of_the_bonded_atoms_when_clean_eV": -0.72, "largest_move_of_a_slab_atom_Å": 0.23, "wavenumbers_cm-1": "66 80 92 190 236 282 292 360 442 864 979 984 1023 1102 1171 1229 1374 1393 1404 1419 1435 1436 1446 2902 2906 2978 2981 3003 3006 3307", "poses_and_their_eV_above_it_on_the_structures_mesh": [["N to 1 Co", 0.0], ["N to 1 Co", 0.02], ["N to 1 Al", 0.06]], "structure_Å": "C1 0.00 0.00 2.85; H2 0.19 -0.19 3.92; H3 -0.87 0.67 2.76; H4 0.87 0.49 2.39; N5 -0.29 -1.27 2.14; H6 0.55 -1.86 2.24; C7 -1.38 -1.98 2.84; H8 -1.55 -2.96 2.38; H9 -1.14 -2.10 3.92; H10 -2.31 -1.39 2.76; Co(s) -0.38 -1.20 0.03"}, "run_times": ["a search for a fragment's poses with the learned potential PET-MAD (74 atoms): 517 s on 16 vCPUs (AMD EPYC).", "relaxations with a learned potential, and not DFT (74 atoms): 14 s on one shared H100.", "rev-vdW-DF2 relaxation of a slab, 5 runs (64 to 74 atoms): 17 to 238 s each on 16 vCPUs (AMD EPYC).", "rev-vdW-DF2 single point on a slab, with a search for lower electronic states, 3 runs (64 to 74 atoms): 11 to 361 s each on 16 vCPUs (AMD EPYC).", "r²SCAN+rVV10 single point on a slab, with a search for lower electronic states, 2 runs (64 to 74 atoms): 62 to 120 s each on 16 vCPUs (AMD EPYC).", "optB88-vdW single point on a slab, with a search for lower electronic states, 2 runs (64 to 74 atoms): 23 to 48 s each on 16 vCPUs (AMD EPYC, Intel Xeon).", "RPBE single point on a slab, with a search for lower electronic states, 2 runs (64 to 74 atoms): 15 to 29 s each on 16 vCPUs (AMD EPYC).", "rev-vdW-DF2 force constants of an adsorbate by finite differences in the DFT code, 2 runs (74 atoms): 367 to 377 s each on 16 vCPUs (AMD EPYC)."]}